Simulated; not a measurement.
{"formula": "LaAuSb2", "space_group": "P4/nmm", "property": "relaxed structure and ground state", "method": {"name": "LAK", "program": "VASP 6.6.1", "in_general": "The crystal is relaxed with density functional theory in VASP, a plane-wave PAW code, using LAK, a meta-GGA functional, with spin. DFT starts from a learned potential's guess (PET-MAD or PET-OMat) where that lies near the starting structure, and from the starting structure too where the guess goes far. A few collinear magnetic orders are tried wherever a moment survives, and the relaxation keeps the starting symmetry unless such an order lowers it. All this is at 0 K, for perfectly ordered crystals, without zero-point energy, spin–orbit coupling, a Hubbard U or long-range dispersion forces. VASP gives the energies, forces and stresses, and our own optimiser moves the atoms and the cell, with the stress corrected for the finite cutoff."}, "structure": {"origin_choice": 2, "cell": {"a": 4.538, "c": 10.897}, "sites": [["La", "2c", 0.25, 0.25, 0.2563], ["Au", "2a", 0.75, 0.25, 0], ["Sb", "2b", 0.75, 0.25, 0.5], ["Sb", "2c", 0.25, 0.25, 0.8319]], "relaxed_in": "LAK", "starting_structure": "a measured one from the Crystallography Open Database", "before_relaxation": {"space_group": "P4/nmm", "origin_choice": 2, "cell": {"a": 4.436, "c": 10.432}, "sites": [["La", "2c", 0.25, 0.25, 0.2468], ["Au", "2a", 0.75, 0.25, 0], ["Sb", "2b", 0.75, 0.25, 0.5], ["Sb", "2c", 0.25, 0.25, 0.8306]]}}, "values": {"volume_Å3_per_atom": 28.05, "density_g_per_cm3": 8.58, "formation_energy_eV_per_atom": -0.743, "band_gap_eV": 0.0, "magnetic_order": "none"}, "measured": ["Measured at an unlisted temperature: a = 4.436 Å and c = 10.432 Å (Journal of Alloys and Compounds 245, 5, 1996; COD 1510213). The relaxed volume is 9.3% larger. In the measured cell, the relaxed fractional coordinates put every atom within 0.10 Å of its measured place."], "notes_on_the_results": {"notes": ["Relaxed LaAuSb₂: space group P4/nmm, 8 atoms in the primitive cell, 28.05 Å³ per atom, 8.58 g/cm³", "Neighbours: La has 8 Sb (4 at 3.35 and 4 at 3.49 Å) and 4 Au at 3.60 Å [distorted cuboctahedron]. Au has 4 Sb at 2.92 Å, 4 Au at 3.21 Å and 4 La at 3.60 Å. Sb1 has 4 Sb at 3.21 Å and 4 La at 3.49 Å. Sb2 has 4 Au at 2.92 Å and 4 La at 3.35 Å.", "Formation energy: −0.743 eV per atom, from double hcp La (space group P6_3/mmc, antiferromagnetic in LAK, unlike the real metal), fcc Au (space group Fm-3m) and rhombohedral Sb (space group R-3m).", "Magnetism: no moments. No lower state came from starting with parallel spins.", "Band gap (LAK): none, so it is a metal. Its electrons could fill whole bands, but these overlap the next by at least 0.83 eV. The density of states at the Fermi level, averaged over about 0.1 eV, is 0.24 per eV per atom."]}, "run_times": {"this_calculation": ["VASP, LAK single point, 4 runs (8 atoms): from 4.6 min (100 k-points, light settings) to 19 min (196 k-points) on 4 vCPUs (AMD EPYC), summing to 47 min.", "The learned potential PET-OMat, finite-difference Hessian to precondition DFT's relaxation, 2 runs (8 atoms): 10 to 11 s each on 4 vCPUs.", "VASP, LAK relaxation, 2 runs (8 atoms): 8.2 min (100 k-points, 4 steps) and 9.6 min (196 k-points, 3 steps) on 16 vCPUs.", "VASP, LAK single point with band energies (8 atoms, 196 k-points, bands at 78 k-points): 5.8 min on 16 vCPUs (Intel Xeon).", "Together these used 9.4 vCPU-hours."]}}